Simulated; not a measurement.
{"formula": "Sr2RuO4", "space_group": "I4/mmm", "property": "magnetic ground state among collinear orders", "method": {"name": "r²SCAN", "program": "dft", "known_error": "On oxides and halides that come out as metals without a U in our tests, it told rightly whether a magnet has a net moment or is an antiferromagnet in 25 of 44, and gave moments to 32 of 38 that have no magnetic order."}, "notes": ["The moments are spins alone, and a site's is that within a sphere whose radius is about 0.4 of its atom's shortest bond. That holds only a third to three quarters of a 4d or 5d ion's spin.", "A label such as O1 counts that element's sites, in the structure's order.", "Without a U, r²SCAN can turn an insulating oxide or halide with moments into a metal.", "r²SCAN can give a metal moments that are too large, or that the real one lacks, and can choose the wrong order."], "caution": "Some of these results are doubtful; see the notes after them.", "values": {"magnetic_order": "ferromagnetic", "kind_of_order_is_decided_in_this_method": false, "net_moment_μB_per_formula_unit": 2.0, "magnetisation_T": 0.24, "site_moments_μB": {"Ru": 1.09, "O1": 0.2, "O2": 0.04}, "spin_polarisation_at_fermi_level_percent": -99, "whole_band_gap_of_the_insulating_spin_eV": 0.29, "list_of_orders": [{"order": "parallel spins", "energy_meV_per_magnetic_atom": 0}, {"order": "spins opposed in none of the Ru–Ru pairs at 3.89 Å and all at 6.92 Å", "energy_meV_per_magnetic_atom": 2.6}, {"order": "spins opposed in 1/4 of the Ru–Ru pairs at 3.89 Å and 1/4 at 6.92 Å", "energy_meV_per_magnetic_atom": 9.7}, {"order": "spins opposed in half of the Ru–Ru pairs at 3.89 Å and half at 6.92 Å", "energy_meV_per_magnetic_atom": 52}, {"order": "spins opposed in all of the Ru–Ru pairs at 3.89 Å and half at 6.92 Å (0.7 μB on Ru)", "energy_meV_per_magnetic_atom": 146}]}, "structure": {"cell": {"a": 3.89, "c": 12.691}, "sites": [["Sr", "4e", 0, 0, 0.3538], ["Ru", "2a", 0, 0, 0], ["O", "4c", 0, 0.5, 0], ["O", "4e", 0, 0, 0.1618]], "relaxed_in": "r²SCAN", "starting_structure": "a measured one from the Crystallography Open Database"}, "measured": ["Measurements find no magnetic order (quoted by Huang and Jeng, Scientific Reports, 2020)."], "ground_state": {"method": "r²SCAN", "program": "dft", "energy_above_hull_meV_per_atom": 0}, "notes_on_the_results": {"notes": ["By their coarse meshes of k-points, the list's energies can be several meV off.", "The polarisation is averaged over about 0.1 eV, and is negative since it favours the minority spin.", "The magnetic order is undecided, since the lowest states are too close to rank with confidence. One of them has opposed spins and no net moment, and the values are for another. The pairs that O bridges at over 140° are Ru–O–Ru at 3.89 Å (180°).", "This is the lowest state found from six collinear starts. The list's distances and energies, per Ru, are from rougher runs with fewer k-points, on the structure relaxed from parallel spins. With the full k-points, and relaxed only where that promised a gain, the best other state lies 2.1 meV per Ru higher. The list leaves out the state without moments, which lies at +197.", "The Ru ions lie on a symmetry axis and, by a rough count from the net moment, may have their d level partly filled, and no run started from a Jahn–Teller distortion that alternates from ion to ion. So r²SCAN could have missed a gap that needs such a distortion, or an order of the orbitals or charges.", "It is a half-metal, with its gap in the majority spin.", "The ground state leaves out spin–orbit coupling, which is strong on Ru, and can change or remove the moments, and with them the order and any gap."]}}